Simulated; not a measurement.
{"formula": "CrNiIr2", "space_group": "Pmmm", "property": "plasma frequency and Fermi velocity", "method": {"name": "r²SCAN", "program": "The DFT code and BoltzTraP2 26.3.1", "known_error": "In our tests on 28 metals, its plasma frequencies missed the measured ones by 13% in the median and were mostly too high, most of all in the magnets Fe and FeSn, at 1.7 and 2.6 times the measured."}, "notes": ["BoltzTraP2 interpolated the bands from 2191 irreducible k-points. The sums over the Fermi surface are at 300 K, without spin–orbit coupling. The plasma frequency is Drude's, unscreened. All electrons are taken to have one mean free path λ, which isn't calculated. Correlations that make electrons heavier are left out.", "These are the figures of the magnetic order that is given, and can change much with that order.", "The remaining notes are on the crystal's structure and ground state.", "r²SCAN puts the magnetic metals Cr, Fe and Co too low in energy beside many of their compounds, so one that has been made can seem unstable, most of all where that element is among its competing phases.", "r²SCAN can give a metal moments that are too large, or that the real one lacks, and can choose the wrong order."], "caution": "The crystal's structure or ground state is in some doubt; see the notes after the results.", "structure": {"cell": {"a": 2.679, "b": 3.621, "c": 5.333}, "sites": [["Cr", "1a", 0, 0, 0], ["Ni", "1c", 0, 0, 0.5], ["Ir", "2t", 0.5, 0.5, 0.2524]], "relaxed_in": "r²SCAN", "starting_structure": "a calculated one from the Alexandria database"}, "values": {"plasma_frequency_eV": 5.03, "rms_fermi_velocity_1e5_m_per_s": 3.38, "resistivity_times_mean_free_path_1e-16_ohm_m2": 7.18, "lowest_plasma_frequency_eV": 4.3, "highest_plasma_frequency_eV": 5.67, "resistivity_times_mean_free_path_along_best_axis_1e-16_ohm_m2": 5.93, "resistivity_times_mean_free_path_along_worst_axis_1e-16_ohm_m2": 8.62, "spin_polarisation_of_current_percent": -3}, "ground_state": {"method": "r²SCAN", "program": "dft", "energy_above_hull_meV_per_atom": 83, "magnetic_order": "ferrimagnetic", "kind_of_order_is_decided_in_this_method": false}, "notes_on_the_results": {"notes": ["The plasma frequency is 5.67 eV along c, 5.04 along a and 4.30 along b, with a root mean square of 5.03.", "The resistivity times λ is 5.93 × 10⁻¹⁶ Ω m² along c, 7.51 along a and 8.62 along b, with a harmonic mean of 7.18.", "The mean plasma frequency is 3.51 eV for the majority spin and 3.61 eV for the minority spin, which add in squares. In these sums the two spins have 0.42 and 0.68 states per eV and atom, with root-mean-square velocities of 3.81 and 3.08 × 10⁵ m/s. With one relaxation time, the current's spin polarisation is 3%, in favour of the minority spin.", "The remaining notes are on the crystal's structure and ground state.", "The magnetic order is undecided, since the lowest states are too close to rank with confidence."]}, "run_times": {"this_property": ["r²SCAN single point with band energies, 11 runs (8 atoms, 810 k-points, spin-polarised): from 19 s (bands at 124 k-points) to 38 s (bands at 548 k-points) on 16 vCPUs (AMD EPYC), summing to 5.0 min.", "BoltzTraP2, band interpolation and Boltzmann transport, 4 runs (8 atoms): from 8 s (17 bands, 310 irreducible k-points) to 40 s (18 bands, 2,191 irreducible k-points) on 4 vCPUs (AMD EPYC), summing to 69 s.", "Together these used 85 vCPU-minutes."]}}